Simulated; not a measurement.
{"formula": "Pr2MoB2O9", "space_group": "P-1", "property": "refractive index and optical absorption", "method": {"name": "r²SCAN by independent particles, moved to HSE06's gap, without excitons, local fields, phonons or spin–orbit coupling", "program": "our DFT code"}, "notes": ["The 4f electrons of Pr are held in the core, so every transition from or to them is missing, and the real crystal can absorb light below these onsets.", "The onsets share the error of HSE06's gap. In our tests on 35 oxides of early transition metals to which it gave over 4 eV, HSE06's gap was always wider than the measured one, mostly an edge of absorption, by 1.0 eV on average.", "Coordinates of k are in the reciprocal axes of the conventional cell.", "The remaining notes are on the crystal's structure and ground state.", "Pr is calculated as trivalent, with its 4f electrons held in the core, so their moment and levels are left out. Its PAW file is pslibrary's, regenerated with an added f projector that was set by agreement with VASP.", "Pr's filled 4f level can really lie above the anions' bands, and narrow the gap greatly.", "The gap in r²SCAN is usually too narrow, unless a real 4f level lies inside it."], "values": {"refractive_index_at_long_wavelengths": 1.91, "electronic_permittivity": 3.64, "refractive_index_at_589_nm": 1.94, "refractive_index_at_589_nm_by_polarisation": {"at 19° from c": 1.9, "at 34° from a": 1.94, "at 31° from b": 1.99}, "birefringence_at_long_wavelengths": 0.08, "birefringence_at_589_nm": 0.086, "abbe_number": 38, "onset_of_direct_absorption_at_1_per_μm_eV": 4.94, "onset_above_band_gap_eV": 0.2, "onset_of_direct_absorption_at_10_per_μm_eV": 5.62, "direct_absorption_at_589_nm_per_μm": 0, "efficiency_of_an_ideal_solar_cell_0.5_μm_thick_by_direct_absorption_percent": 0.0}, "structure": {"cell": {"a": 5.311, "b": 7.036, "c": 10.633, "alpha": 74.89, "beta": 76.24, "gamma": 73.38}, "sites": [["Pr", "2i", 0.1304, 0.4204, 0.3145], ["Pr", "2i", 0.3449, 0.2948, 0.9519], ["Mo", "2i", 0.4666, 0.7905, 0.4193], ["B", "2i", 0.0425, 0.9114, 0.1369], ["B", "2i", 0.2386, 0.7483, 0.8443], ["O", "2i", 0.0248, 0.7182, 0.1448], ["O", "2i", 0.0471, 0.6444, 0.8599], ["O", "2i", 0.1904, 0.9569, 0.8151], ["O", "2i", 0.1925, 0.3165, 0.5567], ["O", "2i", 0.2663, 0.9754, 0.0765], ["O", "2i", 0.2677, 0.7093, 0.5697], ["O", "2i", 0.3595, 0.0552, 0.378], ["O", "2i", 0.4211, 0.6729, 0.2993], ["O", "2i", 0.4897, 0.6366, 0.8656]], "relaxed_in": "r²SCAN", "starting_structure": "a measured one from the Crystallography Open Database"}, "ground_state": {"method": "r²SCAN", "program": "our DFT code", "energy_above_hull_meV_per_atom": 0, "magnetic_order_without_4f_moments": "none"}, "notes_on_the_results": {"notes": ["Every transition is moved up by 1.15 eV, which makes the least direct gap 4.80 eV, as in HSE06. The band gap in HSE06 is 4.74 eV, and without phonons nothing is absorbed between the two.", "The transition across r²SCAN's least direct gap, at a point near k = (0.2, 0.07, 0.13), is forbidden or nearly so: its Kane energy 2|p|²/m is under 0.01 eV. No transition at that point up to 3.0 eV higher has a mean Kane energy of 1 eV.", "The polarisations' onsets lie close together: their spread, from where one reaches 1 per μm to where all do, is 0.08 eV.", "Up to 12 eV, the mean ε₂, smoothed, has peaks of 3.0 at 5.9 eV and 5.6 at 9.7 eV."], "on_the_method": {"known_error": "We have no test with 4f electrons held in the core, and in our tests on 54 other crystals with direct gaps over 1.2 eV, it missed the refractive index measured below the gap by 3% on average."}}, "run_times": {"this_property": ["Our DFT code, HSE06 single point with band energies (28 atoms, 18 k-points, bands at 9 k-points): 5.5 min on 16 vCPUs (AMD EPYC).", "Our DFT code, r²SCAN single point with independent-particle optics, 2 runs (28 atoms, 60 k-points): 21 s (1 k-point for the optics, 77 empty bands) and 4.8 min (110 empty bands) on 16 vCPUs (AMD EPYC).", "Together these used 2.8 vCPU-hours."]}}